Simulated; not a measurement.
{"formula": "Rb2K2HgBi2", "space_group": "R-3m", "property": "spin–orbit splittings at the band edges", "method": {"name": "r²SCAN with spin–orbit coupling", "program": "dft", "known_error": "In our tests on 11 semiconductors with no atom heavier than tellurium, r²SCAN's split-off energies were typically 5% under the measured ones (in Carrier and Wei, arXiv:cond-mat/0403409), while its gaps are usually too narrow, and its spin splittings have had only one test against measurement (Sakano et al., arXiv:1205.3005)."}, "notes": ["The bands, and so the gap, were made self-consistent with spin–orbit coupling, with no atom moved.", "The crystal has an inversion, which with time reversal keeps every level twofold, so no band's spins are split.", "Coordinates of k are in the reciprocal axes of the conventional cell.", "The remaining notes are on the crystal's structure and ground state.", "The ground state's two gaps alone don't show whether spin–orbit coupling has inverted the bands.", "Without spin–orbit coupling, the gap in r²SCAN+rVV10 of a compound of Pb, Bi or Po can be far wider than the real one, as it is in PbTe and Bi₂Te₃.", "With spin–orbit coupling a gap in r²SCAN+rVV10 is usually too narrow, unless the bands are inverted, so it needn't be nearer the real one than the gap without."], "caution": "Some of these results are doubtful; see the notes after them.", "values": {"r²SCAN_gap_without_the_coupling_eV": 0.77, "r²SCAN_gap_with_the_coupling_eV": 0.44, "valence_top_at": "zone-boundary point k = (0, 0, 1.5)", "conduction_bottom_at": "Γ", "valence_spin_splitting_meV": 0, "valence_spin_splitting_coefficient_α_eV_Å": 0, "conduction_spin_splitting_meV": 0, "conduction_spin_splitting_coefficient_α_eV_Å": 0}, "structure": {"cell": {"a": 6.185, "c": 30.037}, "sites": [["Rb", "6c", 0, 0, 0.3806], ["K", "6c", 0, 0, 0.2085], ["Hg", "3a", 0, 0, 0], ["Bi", "6c", 0, 0, 0.0914]], "relaxed_in": "r²SCAN+rVV10", "starting_structure": "a calculated one from the Open Quantum Materials Database"}, "ground_state": {"method": "r²SCAN+rVV10", "program": "dft", "energy_above_hull_meV_per_atom": 5, "magnetic_order": "none"}, "notes_on_the_results": {"notes": ["In so narrow a gap the coupling may have inverted the bands, which this calculation doesn't check.", "Without the coupling, neither edge is a threefold level that lies clear of the other bands, so no split-off energy is given."]}, "run_times": {"this_property": ["r²SCAN single point, 2 runs (7 atoms): 7 s (32 k-points) and 19 s (108 k-points) on 4 vCPUs (Intel Xeon).", "r²SCAN single point with band energies, 2 runs (7 atoms, 64 k-points): 12 s (bands at 21 k-points) and 17 s (bands at 48 k-points) on 4 vCPUs (Intel Xeon).", "r²SCAN+SOC single point with band energies (7 atoms, 49 k-points, with a search for the band edges over many further k-points): 14 s on 16 vCPUs (AMD EPYC).", "Together these used 7.4 vCPU-minutes."]}}